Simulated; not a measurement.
{"material": "amorphous Ge₄₃Si₂₀Se₃₇", "nominal_atomic_percent": {"Ge": 43.0, "Se": 37.0, "Si": 20.0}, "how_its_cells_were_made": "A learned potential (a NEP) cooled 6 melts of about 100 atoms (starting temperature 1200 K) at 0.7 K/ps, under 0.3 GPa, and another, PET-MAD, annealed them. VASP, in r²SCAN+rVV10 without spin, then relaxed each glass's atoms and volume at 0 K. The melts were cooled under a load, which was chosen to bring six trial glasses near their measured densities. So fast a quench leaves more disorder than a real glass has, and the composition may really crystallise or unmix.", "cell": "Number 3 of 6. One cell's values scatter about the glass's.", "atoms_in_the_cell": {"Ge": 43, "Se": 37, "Si": 20}, "structure": {"method": "A learned potential's quench, last relaxed in r²SCAN+rVV10 by our DFT code.", "cubic_cell_side_angstrom": 13.664, "positions_angstrom": {"Ge": [[10.14, 5.07, 3.62], [1.65, 9.26, 1.8], [4.16, 4.52, 3.42], [6.93, 0.07, 3.92], [12.37, 4.2, 3.22], [10.89, 0.87, 3.52], [5.78, 11.45, 10.43], [10.58, 8.99, 3.57], [13.36, 7.67, 2.04], [5.24, 1.07, 11.73], [6.91, 9.54, 9.35], [7.02, 6.03, 8.85], [6.27, 9.17, 0.21], [4.95, 5.1, 7.8], [13.23, 12.62, 13.05], [9.63, 4.83, 6.07], [11.43, 10.75, 2.01], [6.38, 12.79, 0.53], [4.62, 0.99, 3.57], [2.95, 9.55, 11.86], [1.29, 0.89, 13.02], [12.42, 2.11, 2.0], [11.29, 7.21, 0.45], [3.8, 9.74, 0.48], [1.33, 2.01, 1.72], [3.31, 7.47, 4.89], [8.65, 1.9, 4.1], [9.14, 10.97, 12.01], [0.2, 11.27, 1.42], [5.63, 0.72, 7.63], [10.14, 12.82, 1.96], [5.84, 9.37, 7.17], [4.24, 7.46, 7.16], [3.26, 13.31, 12.26], [7.84, 12.13, 2.29], [5.43, 4.1, 5.53], [0.97, 2.08, 8.69], [3.98, 12.23, 0.71], [6.78, 11.13, 12.56], [4.64, 11.52, 6.61], [3.33, 11.55, 10.52], [2.44, 12.02, 8.16], [7.73, 3.29, 5.94]], "Se": [[2.52, 4.22, 8.65], [12.49, 9.19, 7.98], [12.6, 11.89, 5.8], [6.86, 7.2, 12.61], [6.88, 1.29, 13.44], [7.09, 6.76, 4.79], [0.93, 5.2, 6.09], [9.76, 6.85, 7.4], [1.25, 4.29, 0.61], [12.61, 7.96, 4.34], [4.04, 2.06, 5.63], [0.93, 12.83, 3.13], [10.87, 9.72, 13.5], [4.99, 3.42, 11.51], [2.5, 8.12, 8.67], [12.1, 4.34, 9.0], [9.39, 9.8, 5.48], [10.85, 1.27, 7.3], [7.45, 2.38, 8.06], [0.6, 9.07, 11.88], [0.95, 2.72, 11.32], [2.74, 6.04, 11.93], [2.19, 9.61, 4.29], [8.44, 3.75, 2.53], [0.48, 1.52, 5.44], [6.64, 13.65, 10.01], [11.19, 2.26, 13.58], [11.46, 7.14, 10.89], [9.79, 11.88, 8.37], [13.42, 12.38, 9.5], [8.55, 4.83, 10.36], [4.82, 6.19, 1.78], [6.93, 12.59, 6.06], [2.94, 0.7, 8.78], [9.55, 7.13, 2.35], [10.03, 13.14, 11.61], [4.77, 2.73, 1.96]], "Si": [[0.52, 5.46, 2.37], [7.75, 9.71, 2.08], [7.23, 9.02, 5.29], [11.08, 13.66, 13.56], [12.02, 11.4, 7.93], [11.44, 9.24, 10.01], [2.89, 3.99, 10.87], [12.09, 0.45, 5.55], [4.11, 11.02, 4.25], [5.94, 9.72, 3.5], [6.05, 7.58, 10.5], [5.27, 7.51, 3.56], [11.42, 3.49, 7.0], [3.68, 7.66, 10.59], [3.24, 12.77, 2.9], [9.28, 10.1, 9.74], [2.05, 5.57, 4.13], [12.92, 10.87, 11.27], [10.34, 5.78, 9.35], [13.13, 3.59, 5.4]]}}, "density": {"method": "The volume that VASP's r²SCAN+rVV10 gave after the learned potential's quench.", "known_error": "It was about 4% under the measured density in 32 chalcogenide glasses and films.", "g_per_cm3": 4.3}, "thermal_conductivity": {"method": "Calculated by the harmonic theory of Allen and Feldman, in r²SCAN+rVV10 without spin, by our plane-wave PAW DFT code. That relaxed the cell's atoms again at its volume, to 0.003 eV/Å, and found its force constants by perturbation theory, at 300 eV and Γ. They were interpolated to 4×4×4 wavevectors, with the long-ranged forces of the Born charges. A mode's diffusivity sums its couplings to the others by the heat flux, and we gave that sum's delta function a Gaussian's standard deviation of 0.54 meV, which is four spacings of the lower half of the modes. The modes have Bose–Einstein statistics, and the structure is frozen at every temperature. Anharmonicity, the long free paths of sound waves, any electrons' heat and a film's interfaces are left out.", "known_error": "It usually reads low, and it failed its check on changes. For about 35 chalcogenide glasses and films at room temperature, it gave a median of about 0.75 of the measured value, and 0.6 to 1.15 for eight in ten. Most bulk selenides read about 0.7, as did Ge₂Sb₂Te₅, the best-measured film, while one laboratory's films and two Te-rich glasses mostly read high. It followed the changes among bulk Ge–Ga–Se glasses, but among like tellurides it did worse than assuming none. Other temperatures are unchecked, and many such glasses soften or crystallise below 600 K.", "at_300_k_w_per_m_k": 0.221, "along_x_y_and_z_at_300_k_w_per_m_k": [0.22, 0.235, 0.207], "by_temperature_w_per_m_k": {"100 K": 0.188, "150 K": 0.206, "200 K": 0.214, "250 K": 0.218, "300 K": 0.221, "400 K": 0.223, "500 K": 0.225, "600 K": 0.225}}, "dielectric_response": {"method": "Perturbation theory in r²SCAN+rVV10 by our DFT code, on one shifted k-point, with the ions' part from the harmonic modes at Γ. One soft mode can dominate that part in a cell.", "known_error": "These weren't checked against measurements, and defect levels in a quenched cell's gap can inflate them. In 99 chalcogenide cells the electronic constant was a median 6% above that of a method in VASP, and the static one 9%. In this cell, the program warned that the k-points may be too few for this response.", "electronic_dielectric_constant": 12.3, "static_dielectric_constant": 16.8, "mean_born_charges_e": {"Ge": 0.87, "Se": -1.74, "Si": 1.35}}, "run_times": ["r²SCAN+rVV10 relaxation, perturbation theory with a field and Allen–Feldman sums in our DFT code (100 atoms): 785 s on 16 vCPUs (AMD EPYC)."]}